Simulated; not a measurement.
{"formula": "Rh2Al5", "space_group": "P6_3/mmc", "property": "plasma frequency and Fermi velocity", "method": {"name": "r²SCAN", "program": "The DFT code and BoltzTraP2 26.3.1", "known_error": "In our tests on 28 metals, its plasma frequencies missed the measured ones by 13% in the median and were mostly too high, most of all in the magnets Fe and FeSn, at 1.7 and 2.6 times the measured."}, "notes": ["BoltzTraP2 interpolated the bands from 297 irreducible k-points. The sums over the Fermi surface are at 300 K, without spin–orbit coupling. The plasma frequency is Drude's, unscreened. All electrons are taken to have one mean free path λ, which isn't calculated. Correlations that make electrons heavier are left out."], "structure": {"cell": {"a": 7.898, "c": 7.837}, "sites": [["Rh", "2c", "1/3", "2/3", 0.25], ["Rh", "6h", 0.8702, 0.7404, 0.25], ["Al", "2a", 0, 0, 0], ["Al", "6h", 0.5282, 0.0564, 0.25], ["Al", "12k", 0.192, 0.384, 0.0596]], "relaxed_in": "r²SCAN", "starting_structure": "a calculated one from the Materials Project"}, "values": {"plasma_frequency_eV": 2.52, "rms_fermi_velocity_1e5_m_per_s": 6.53, "resistivity_times_mean_free_path_1e-16_ohm_m2": 51.2, "lowest_plasma_frequency_eV": 2.09, "highest_plasma_frequency_eV": 2.71, "resistivity_times_mean_free_path_along_best_axis_1e-16_ohm_m2": 45.5, "resistivity_times_mean_free_path_along_worst_axis_1e-16_ohm_m2": 68.6}, "ground_state": {"method": "r²SCAN", "program": "dft", "energy_above_hull_meV_per_atom": 0, "magnetic_order": "none"}, "notes_on_the_results": {"notes": ["The plasma frequency is 2.71 eV in the ab plane and 2.09 along c, with a root mean square of 2.52.", "The resistivity times λ is 45.5 × 10⁻¹⁶ Ω m² in the ab plane and 68.6 along c, with a harmonic mean of 51.2."]}, "run_times": {"this_property": ["r²SCAN single point with band energies, 7 runs (28 atoms, 5×5×5 k-mesh): from 12 s (bands at 28 k-points) to 79 s (bands at 320 k-points) on 16 vCPUs, summing to 6.2 min.", "BoltzTraP2, band interpolation and Boltzmann transport, 4 runs (28 atoms, 8 bands): from 3 s (60 irreducible k-points) to 4 s (297 irreducible k-points) on 4 vCPUs (AMD EPYC), summing to 15 s.", "Together these used 1.7 vCPU-hours."]}}